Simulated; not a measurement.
{"formula": "C18H12Br2MnN6", "space_group": "P-1", "property": "magnetic ordering temperature, exchange couplings and magnons", "method": {"name": "r²SCAN+rVV10 fit to collinear orders' energies, with a classical Monte Carlo", "program": "The DFT code and UppASD 6.0.2", "known_error": "On insulators in our tests, it came within a quarter of the measured ordering temperature for 8 of 17, and was mostly too high."}, "notes": ["The couplings are from the energies of collinear orders, with the relaxed crystal held. 13 runs were made, in cells of up to 156 atoms. The k-meshes have 6 to 12 points.", "The Curie–Weiss temperature is much rougher than an ordering temperature, and can have the wrong sign where couplings compete.", "A coupling's neighbours are the number of such pairs that an atom of its first site has, on average.", "With the same couplings, quantum spins S would have mean-field and Curie–Weiss temperatures (S + 1)/S times as large as these classical ones.", "For Cr, Mn, Fe and Ni, r²SCAN's couplings are about 1.2 to 2.2 times too strong (judging by Alaei et al., arXiv:2504.15764). Classical spins order too low, which partly hides that in the temperature.", "The remaining notes are on the crystal's structure and ground state.", "Without a U, the gap in r²SCAN+rVV10 of a compound with moments on an open d shell can be several times too narrow.", "r²SCAN+rVV10 can choose the wrong magnetic order, or give one to a crystal that really has none."], "caution": "Some of these results are doubtful; see the notes after them.", "values": {"neel_temperature_K": 0.17, "mean_field_temperature_K": 6.2, "curie_weiss_temperature_K": -6.4, "model_keeps_the_order": true, "magnon_bandwidth_meV": 0.24, "fastest_magnon_speed_km_per_s": 0.18, "mean_spins_with_what_they_induce_μB": {"Mn": 5.0}, "chief_couplings": [{"pair": "Mn–Mn", "distance_Å": 4.82, "neighbours": 1, "spins": "opposed", "J_meV": -1.54}, {"pair": "Mn–Mn", "distance_Å": 7.2, "neighbours": 1, "spins": "opposed", "J_meV": -0.05}, {"pair": "Mn–Mn", "distance_Å": 7.83, "neighbours": 1, "spins": "opposed", "J_meV": -0.04}, {"pair": "Mn–Mn", "distance_Å": 8.57, "neighbours": 2, "spins": "parallel", "J_meV": -0.01}]}, "structure": {"cell": {"a": 8.572, "b": 10.192, "c": 10.961, "alpha": 108.8, "beta": 97.52, "gamma": 92.87}, "sites": [["Mn", "2i", 0.1013, 0.0965, 0.3486], ["C", "2i", 0.0402, 0.7776, 0.195], ["C", "2i", 0.0582, 0.6377, 0.1381], ["C", "2i", 0.1024, 0.6532, 0.5034], ["C", "2i", 0.1122, 0.1658, 0.8234], ["C", "2i", 0.2055, 0.5909, 0.1592], ["C", "2i", 0.2177, 0.7577, 0.9146], ["C", "2i", 0.2185, 0.6197, 0.8381], ["C", "2i", 0.236, 0.5832, 0.4767], ["C", "2i", 0.2517, 0.9811, 0.7513], ["C", "2i", 0.2526, 0.8415, 0.6567], ["C", "2i", 0.2995, 0.8254, 0.2944], ["C", "2i", 0.3276, 0.6871, 0.2387], ["C", "2i", 0.3544, 0.8248, 0.9984], ["C", "2i", 0.3691, 0.1785, 0.9052], ["C", "2i", 0.3565, 0.5548, 0.8484], ["C", "2i", 0.3829, 0.6497, 0.5428], ["C", "2i", 0.392, 0.781, 0.6352], ["C", "2i", 0.4869, 0.7506, 0.0021], ["N", "2i", 0.1115, 0.0316, 0.7531], ["N", "2i", 0.1096, 0.78, 0.5913], ["N", "2i", 0.1589, 0.8709, 0.273], ["N", "2i", 0.2376, 0.2442, 0.9016], ["N", "2i", 0.3831, 0.0495, 0.8263], ["N", "2i", 0.4893, 0.6179, 0.9276], ["H", "2i", -0.0149, 0.608, 0.4522], ["H", "2i", 0.0441, 0.4303, 0.9206], ["H", "2i", 0.1119, 0.811, 0.9093], ["H", "2i", 0.114, 0.5631, 0.7712], ["H", "2i", 0.2268, 0.4828, 0.1151], ["H", "2i", 0.2241, 0.4802, 0.4037], ["H", "2i", 0.3592, 0.9321, 0.0609], ["H", "2i", 0.358, 0.4465, 0.7896], ["H", "2i", 0.3929, 0.9022, 0.3582], ["H", "2i", 0.4444, 0.6565, 0.2597], ["H", "2i", 0.4912, 0.6029, 0.5222], ["H", "2i", 0.504, 0.8352, 0.6901], ["Br", "2i", 0.1992, 0.2009, 0.1944], ["Br", "2i", 0.2793, 0.1906, 0.5599]], "relaxed_in": "r²SCAN+rVV10", "starting_structure": "a measured one from the Crystallography Open Database"}, "ground_state": {"method": "r²SCAN+rVV10", "program": "dft", "energy_above_hull_meV_per_atom": 218, "magnetic_order": "antiferromagnetic"}, "notes_on_the_results": {"notes": ["They are fitted to E = −Σ J e·e over pairs of unit vectors, so a positive J favours parallel spins. There are 5 couplings, out to 8.6 Å, which take in those of longer bonds. Of the couplings, 1 is too small to tell from none, and taken as none. The fit misses the energies by 0.01 meV per spin, where those energies span 1.6 meV per spin.", "All of one atom's couplings add up to: Mn +1.60 meV. In such a sum each counts as positive where it favours this order. In the model, parallel spins lie 1.6 meV per spin above this order, with the structure held.", "In the model this order is stable against every small turn, so no spiral, canting or other order lies lower.", "In one direction its order has next to no stiffness, since its layers or chains are hardly coupled or since couplings cancel, and a lone layer or chain of such spins never quite orders. So the Monte Carlo's figure is only an estimate: the temperature at which the order spreads across the finite sample that was simulated, or across one of its layers. Whether and where the real crystal orders would depend on its anisotropy and on quantum fluctuations, which are left out.", "The magnons are from linear spin-wave theory without anisotropy. The long waves' speed in the slowest direction couldn't be settled.", "The remaining notes are on the crystal's structure and ground state.", "Its volume ends 6% smaller than in the measured structure from which it began. The calculation leaves out thermal and zero-point expansion."]}, "run_times": {"this_property": ["r²SCAN+rVV10 single point, 13 runs (spin-polarised): from 28 s (78 atoms, 12 k-points) to 83 s (156 atoms, 8 k-points) on 16 vCPUs, summing to 10 min.", "UppASD, classical Heisenberg Monte Carlo temperature scan with the model's ground state and spin waves, 2 runs (2 spins and 5 couplings per cell, supercells of some thousands of spins): 54 s to 4.2 min each on 16 vCPUs (AMD EPYC).", "Together these used 4.1 vCPU-hours."]}}